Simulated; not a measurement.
{"formula": "BaPd(SO4)2", "space_group": "C2/m", "property": "Bader charges", "method": {"name": "r²SCAN, with Bader's analysis of the density", "program": "our DFT code", "known_error": "In our tests on over 100 crystals, our DFT code's and VASP's mean charges of an element differed by 0.01 e in the median, and by about 0.3 e at most, in perchlorates, where our DFT code's match a calculation with all the electrons."}, "notes": ["Sites are numbered by element in the order of the structure's list, and are given only where an element's atoms differ by 0.05 e or more.", "A Bader charge is not an oxidation state: in a salt it's usually smaller, and in an alloy it also counts how the atoms share the space.", "Our own script averages the atoms' charges, and gives any maximum of the density on a bond between two like atoms of a non-metal or metalloid to those atoms.", "The remaining notes are on the crystal's structure and ground state.", "In our tests on compounds of Rh, Ir, Pd, Pt or Au with oxygen or a halogen, the gap in r²SCAN was typically 30 to 50% narrower than HSE06's, which may itself be too wide."], "structure": {"cell": {"a": 10.408, "b": 5.069, "c": 8.14, "beta": 118.7}, "sites": [["Ba", "2a", 0, 0, 0], ["Pd", "2c", 0, 0, 0.5], ["S", "4i", 0.406, 0, 0.232], ["O", "4i", 0.285, 0, 0.2724], ["O", "4i", 0.3637, 0, 0.0317], ["O", "8j", 0.0027, 0.2606, 0.314]], "relaxed_in": "r²SCAN", "starting_structure": "a calculated one from the Alexandria database"}, "values": {"mean_charges_e": {"Ba": 1.74, "Pd": 1.06, "S": 4.05, "O": -1.36}, "charges_of_unlike_sites_e": {"O1": -1.41, "O2": -1.42, "O3": -1.31}, "mean_basin_volumes_Å3": {"Ba": 24.4, "Pd": 20.1, "S": 3.6, "O": 15.9}}, "ground_state": {"method": "r²SCAN", "program": "our DFT code", "energy_above_hull_meV_per_atom": 25, "magnetic_order": "none"}, "notes_on_the_results": {"notes": ["The basins leave out 5% of the cell, where the density is under 0.001 electrons per bohr³."]}, "run_times": {"this_property": ["Our DFT code, r²SCAN single point with Bader charges (12 atoms, 200 k-points): 27 s on 4 vCPUs (AMD EPYC)."]}}